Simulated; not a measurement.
{"material": "amorphous SiO₂/largely crystalline HfO₂ with an oxide layer of 75% Sr and 25% Ho", "family": "dipole layers between amorphous silica and largely crystalline hafnia", "design": {"dopant": "Sr", "codopant": "Ho", "share": 25}, "added_cations_1e14_per_cm2": {"Ho": 1.81, "Sr": 5.44}, "method": "Learned potentials made this structure. NEP89 quenched the two films, and PET-MAD relaxed them, and then, with every mass set to 25 u, melted the middle of the stack at 5000 K, held it at 3200 K for 4.5 ps, cooled it to 1400 K in 9 ps and then to 100 K, and relaxed it. r²SCAN in our DFT code at 500 eV (PAW, Γ point, dipole correction) then relaxed it for up to 12 steps, towards 0.12 eV/Å. Atoms tagged 0 stayed where the potentials put them, and those tagged 2 moved as one body. The undoped stacks' and crystalline oxides' values were calculated beforehand in our DFT code, with the same PAW files. A threshold shift is the vacuum step of a blank, which is the same stack with a layer of HfO₂, less this stack's. The learned potential is poor for open 4f shells, so it melted Y in place of Ho, and only the DFT relaxation tells the two apart. There Ho is trivalent, with its 4f electrons held in the core, so their levels are left out of the gap.", "check_against_measurements": "This method missed its check: for six elements, differences between mean shifts were 0.32 V off, where 0.25 was allowed and predicting no change gives 0.44. That supports a large change's direction, and not its size. The other quantities are unchecked. No measured shift was compared for Ho. Measured with Sr alone, in other stacks: the most negative of five caps of unknown dose (Kirsch et al., Applied Physics Letters, 2008), whose shifts were 0.25 to 0.6 V in size (Sivasubramani et al., VLSI Symposium 2007).", "limits": "There is no silicon channel, gate metal or fixed charge, and the layer was put at the interface by hand. The potentials have no explicit long-range electrostatics. PET-MAD's energies favour large dipoles more than r²SCAN's do, so it probably exaggerates differences between layers. The slab's free faces can set its gap. The melt's height is fixed by an assumed volume for each oxide, which the added thickness mostly repeats.", "note": "This is one small glass. Its step scatters from glass to glass by 0.6 to 1.2 V, depending on the layer, so only the mean of many is a prediction. A state's shares are as our DFT code divides it among the atoms, and another division would give other shares.", "caution": "Some of these results are doubtful; see the notes after them.", "zero_of_the_shifts": "The blank only adds HfO₂ to HfO₂, which should shift nothing, yet its vacuum step lies 0.26 ± 0.05 V from that of the stack with no layer, for an unknown cause. So the zero of these shifts is unsure by about that much, and those from the blank were mostly more negative than the measured ones.", "threshold_shift_of_all_cells_V": {"mean": -0.954, "standard_error": 0.081, "cells": 128, "mean_from_the_stack_with_no_layer": -0.689}, "r2SCAN": {"vacuum_step_hafnia_less_silica_eV": -0.676, "slab_gap_eV": 4.158, "highest_filled_state_shares": {"O": 0.95, "Si": 0.0, "Hf": 0.05, "Sr": 0.0, "Ho": 0.0}, "lowest_empty_state_shares": {"O": 0.56, "Si": 0.03, "Hf": 0.08, "Sr": 0.23, "Ho": 0.1}, "threshold_shift_V": -1.323, "largest_force_left_eV_per_angstrom": 0.496, "dopants": {"Ho": {"effective_coordination_number": 5.24, "oxygen_bond_angstrom": 2.229, "share_of_its_oxygens_on_Si": 0.27, "share_of_its_oxygens_on_Hf": 0.73}, "Sr": {"effective_coordination_number": 5.53, "oxygen_bond_angstrom": 2.551, "share_of_its_oxygens_on_Si": 0.44, "share_of_its_oxygens_on_Hf": 0.59}}, "Si_O_Si_bridges": 43, "oxygens_on_one_Si": 10, "O_O_bonds": 0}, "HSE06_on_that_structure": {"vacuum_step_hafnia_less_silica_eV": -0.768, "slab_gap_eV": 5.194}, "structure_from_the_learned_potentials": {"cell_angstrom": [10.5, 10.5, 29.0], "elements": "O O O O Si O O Si O O O Si O O Si O O Si O O O O O O O O O O Si O Si O Si O O Si O Si O O O O Si O Si O O Si O O Si Si Si O O Si O O O O O Si Si O Si Si O Si Si Si O O O O O O O O O O O Hf Hf O Hf Hf O O O O O O O O O O O O O Hf O Hf O Hf O O O Hf O O O O Hf O O O O O Hf O Hf O Hf Hf Hf Hf Hf Hf Hf Hf O O O Hf Hf O O Hf O O O Hf O Hf O Sr O Ho Sr O O Ho O Sr Sr O O O Sr Sr O", "tags": "10111101010011110011001101001001100010001001010101010111000000010100100111211111222121211122212122222212121112221111221211211111212212222222111211111111111111111", "positions_angstrom": [[1.105, 1.83, 9.86], [8.316, 8.392, 5.366], [4.162, 1.952, 13.748], [0.864, 10.118, 12.363], [0.66, 3.185, 10.619], [0.647, 5.844, 12.053], [6.318, 6.711, 5.187], [3.686, 3.699, 10.262], [1.421, 1.264, 5.441], [6.045, 0.384, 10.326], [6.534, 1.057, 5.866], [5.37, 5.598, 5.879], [5.234, 8.361, 10.507], [4.263, 5.034, 9.5], [6.527, 9.364, 10.683], [6.61, 1.455, 14.551], [9.181, 1.003, 5.507], [1.27, 0.757, 8.738], [6.99, 9.19, 12.222], [4.945, 10.014, 13.531], [0.269, 9.429, 5.642], [5.67, 9.144, 5.674], [8.671, 6.47, 12.662], [3.37, 7.529, 8.921], [2.613, 5.385, 7.482], [5.32, 4.422, 14.102], [7.86, 4.992, 8.043], [8.038, 2.604, 7.224], [4.14, 3.57, 13.456], [3.978, 0.631, 5.642], [2.709, 4.539, 6.098], [9.178, 6.151, 10.026], [3.679, 8.615, 10.082], [3.137, 3.019, 6.395], [5.168, 0.045, 7.939], [8.206, 8.943, 8.266], [1.05, 9.831, 9.576], [0.126, 0.5, 6.024], [1.202, 4.577, 5.505], [2.591, 0.856, 7.811], [2.09, 4.001, 10.307], [9.595, 8.329, 7.687], [6.825, 8.054, 5.948], [4.198, 3.83, 11.811], [2.78, 1.459, 6.31], [4.278, 2.292, 9.602], [8.992, 4.563, 5.704], [9.817, 6.558, 11.489], [10.44, 6.802, 5.713], [3.586, 10.221, 9.898], [10.389, 5.257, 6.186], [1.029, 9.194, 11.084], [3.793, 6.082, 8.322], [10.275, 8.141, 11.236], [9.812, 3.723, 9.835], [5.131, 0.829, 14.499], [3.939, 5.173, 5.21], [8.042, 10.459, 7.7], [7.034, 8.044, 7.577], [0.086, 0.824, 7.637], [4.993, 6.322, 7.279], [9.786, 8.22, 6.072], [7.77, 4.099, 6.693], [7.855, 8.973, 9.839], [9.235, 4.966, 8.913], [4.753, 0.73, 9.375], [6.305, 4.276, 6.035], [5.329, 0.082, 6.316], [5.979, 8.766, 13.503], [7.97, 1.132, 6.589], [10.423, 5.112, 7.821], [2.502, 8.322, 11.201], [7.886, 2.959, 17.401], [10.079, 1.772, 18.137], [5.677, 7.101, 23.759], [4.714, 7.012, 20.068], [6.895, 3.238, 19.811], [2.009, 4.876, 19.023], [1.605, 9.572, 16.119], [7.375, 6.514, 16.166], [8.44, 1.85, 21.997], [1.72, 8.846, 23.385], [4.306, 0.098, 22.286], [3.952, 8.695, 18.132], [9.554, 3.6, 22.286], [5.87, 5.024, 19.708], [5.718, 5.344, 21.803], [3.896, 1.726, 18.257], [1.505, 10.357, 18.726], [9.824, 9.001, 17.763], [8.119, 7.096, 23.811], [2.867, 0.097, 23.81], [3.191, 5.348, 21.998], [10.091, 1.806, 15.082], [0.426, 7.099, 23.757], [8.568, 0.098, 16.178], [5.677, 3.597, 23.761], [0.469, 8.846, 21.8], [2.868, 3.597, 23.813], [1.719, 5.347, 23.385], [8.118, 0.097, 23.809], [6.972, 8.846, 23.386], [4.501, 0.419, 15.899], [1.72, 1.845, 23.385], [6.89, 8.57, 18.183], [0.468, 5.348, 21.799], [10.083, 5.56, 17.541], [0.172, 9.03, 19.612], [5.327, 7.314, 13.318], [3.19, 1.849, 21.997], [8.442, 8.847, 21.996], [8.439, 5.348, 21.995], [8.222, 5.015, 17.164], [7.53, 5.638, 18.863], [4.727, 5.191, 18.076], [1.878, 1.578, 16.527], [8.118, 3.599, 23.813], [5.718, 1.839, 21.803], [3.111, 0.045, 17.322], [0.467, 1.838, 21.801], [3.232, 6.556, 18.408], [4.523, 0.016, 20.206], [6.97, 1.846, 23.387], [5.471, 8.849, 19.472], [0.132, 0.467, 16.804], [0.177, 5.485, 19.538], [8.514, 1.951, 19.369], [5.353, 1.817, 19.663], [4.305, 3.599, 22.289], [8.046, 8.596, 16.557], [2.868, 7.097, 23.811], [5.718, 8.845, 21.803], [2.586, 6.306, 16.567], [9.556, 0.098, 22.284], [6.97, 5.347, 23.387], [3.19, 8.847, 21.996], [0.427, 3.599, 23.755], [4.306, 7.099, 22.286], [5.678, 0.098, 23.759], [0.426, 0.098, 23.757], [6.94, 0.733, 19.11], [8.175, 2.098, 15.618], [9.786, 3.671, 20.087], [9.556, 7.098, 22.284], [8.294, 4.146, 15.059], [3.224, 3.748, 16.721], [9.599, 7.852, 15.363], [6.995, 5.873, 14.137], [1.653, 1.336, 13.796], [2.682, 4.059, 14.001], [9.544, 0.158, 20.197], [0.781, 7.572, 16.637], [4.39, 3.573, 20.247], [1.637, 2.24, 19.64], [9.244, 9.104, 13.389], [1.408, 7.442, 18.878], [0.448, 2.878, 12.16], [9.756, 7.185, 20.197], [10.492, 4.378, 13.895], [3.044, 6.257, 12.612], [7.037, 8.759, 14.714]]}, "structure_after_r2SCAN": {"cell_angstrom": [10.5, 10.5, 29.0], "elements": "O O O O Si O O Si O O O Si O O Si O O Si O O O O O O O O O O Si O Si O Si O O Si O Si O O O O Si O Si O O Si O O Si Si Si O O Si O O O O O Si Si O Si Si O Si Si Si O O O O O O O O O O O Hf Hf O Hf Hf O O O O O O O O O O O O O Hf O Hf O Hf O O O Hf O O O O Hf O O O O O Hf O Hf O Hf Hf Hf Hf Hf Hf Hf Hf O O O Hf Hf O O Hf O O O Hf O Hf O Sr O Ho Sr O O Ho O Sr Sr O O O Sr Sr O", "tags": "10111101010011110011001101001001100010001001010101010111000000010100100111211111222121211122212122222212121112221111221211211111212212222222111211111111111111111", "positions_angstrom": [[1.025, 1.773, 9.896], [8.316, 8.392, 5.366], [4.096, 2.524, 14.008], [0.987, 10.192, 12.284], [0.657, 3.21, 10.539], [0.553, 6.049, 12.077], [6.318, 6.711, 5.187], [3.62, 3.717, 10.171], [1.421, 1.264, 5.441], [6.066, 0.476, 10.242], [6.534, 1.057, 5.866], [5.37, 5.598, 5.879], [5.291, 8.395, 10.498], [4.288, 5.02, 9.458], [6.526, 9.463, 10.623], [6.596, 2.018, 14.396], [9.181, 1.003, 5.507], [1.27, 0.757, 8.738], [6.962, 9.484, 12.168], [4.938, 10.626, 13.348], [0.269, 9.429, 5.642], [5.67, 9.144, 5.674], [8.545, 6.875, 12.489], [3.402, 7.539, 8.921], [2.613, 5.385, 7.482], [5.129, 5.052, 13.708], [7.86, 4.992, 8.043], [8.038, 2.604, 7.224], [3.997, 4.003, 13.309], [3.978, 0.631, 5.642], [2.709, 4.539, 6.098], [9.193, 6.184, 9.983], [3.724, 8.608, 10.096], [3.137, 3.019, 6.395], [5.168, 0.045, 7.939], [8.206, 8.943, 8.266], [1.151, 9.808, 9.503], [0.126, 0.5, 6.024], [1.202, 4.577, 5.505], [2.591, 0.856, 7.811], [2.029, 3.992, 10.054], [9.595, 8.329, 7.687], [6.825, 8.054, 5.948], [4.007, 3.685, 11.732], [2.78, 1.459, 6.31], [4.234, 2.314, 9.51], [8.992, 4.563, 5.704], [9.782, 6.752, 11.417], [10.44, 6.802, 5.713], [3.627, 10.225, 9.919], [10.389, 5.257, 6.186], [1.128, 9.224, 11.028], [3.793, 6.082, 8.322], [10.288, 8.298, 11.088], [9.764, 3.704, 9.815], [5.148, 1.338, 14.447], [3.939, 5.173, 5.21], [8.042, 10.459, 7.7], [7.034, 8.044, 7.577], [0.086, 0.824, 7.637], [4.993, 6.322, 7.279], [9.786, 8.22, 6.072], [7.77, 4.099, 6.693], [7.864, 9.006, 9.836], [9.235, 4.966, 8.913], [4.733, 0.769, 9.345], [6.305, 4.276, 6.035], [5.329, 0.082, 6.316], [5.969, 9.362, 13.499], [7.97, 1.132, 6.589], [10.423, 5.112, 7.821], [2.564, 8.342, 11.229], [7.897, 3.52, 17.195], [10.123, 2.366, 17.886], [5.621, 7.66, 23.452], [4.64, 7.532, 19.754], [6.853, 3.809, 19.537], [1.983, 5.408, 18.61], [1.612, 10.065, 15.868], [7.369, 7.071, 15.85], [8.383, 2.409, 21.689], [1.663, 9.406, 23.078], [4.25, 0.657, 21.978], [3.917, 9.188, 17.855], [9.497, 4.159, 21.978], [5.807, 5.577, 19.403], [5.662, 5.904, 21.496], [3.871, 2.273, 17.96], [1.482, 10.885, 18.473], [9.824, 9.509, 17.524], [8.063, 7.655, 23.504], [2.811, 0.656, 23.502], [3.134, 5.907, 21.69], [10.058, 2.183, 14.855], [0.37, 7.659, 23.45], [8.504, 0.707, 16.221], [5.621, 4.156, 23.453], [0.413, 9.405, 21.493], [2.811, 4.156, 23.506], [1.663, 5.906, 23.078], [8.062, 0.656, 23.502], [6.915, 9.406, 23.079], [4.634, 0.727, 15.811], [1.663, 2.404, 23.078], [6.845, 9.073, 17.981], [0.411, 5.907, 21.492], [10.041, 6.159, 17.252], [0.162, 9.561, 19.365], [5.329, 7.901, 13.535], [3.134, 2.408, 21.689], [8.385, 9.406, 21.689], [8.383, 5.908, 21.688], [8.191, 5.579, 16.887], [7.464, 6.2, 18.558], [4.698, 5.738, 17.722], [1.882, 2.039, 16.25], [8.062, 4.158, 23.505], [5.661, 2.398, 21.496], [3.093, 0.537, 17.108], [0.411, 2.398, 21.494], [3.24, 7.123, 18.026], [4.45, 0.572, 19.889], [6.914, 2.405, 23.08], [5.416, 9.384, 19.228], [0.107, 0.976, 16.617], [0.185, 6.046, 19.238], [8.497, 2.527, 19.083], [5.335, 2.372, 19.37], [4.248, 4.158, 21.982], [8.018, 9.166, 16.377], [2.811, 7.656, 23.503], [5.662, 9.404, 21.495], [2.598, 6.967, 16.118], [9.5, 0.658, 21.977], [6.914, 5.906, 23.08], [3.134, 9.407, 21.688], [0.371, 4.158, 23.448], [4.249, 7.658, 21.979], [5.621, 0.658, 23.451], [0.37, 0.657, 23.45], [6.923, 1.298, 18.856], [8.168, 2.574, 15.452], [9.749, 4.252, 19.785], [9.5, 7.657, 21.976], [8.239, 4.625, 14.839], [3.172, 4.171, 16.506], [9.561, 8.479, 15.136], [6.968, 6.268, 13.886], [1.731, 1.484, 13.677], [2.597, 4.548, 13.926], [9.518, 0.69, 19.89], [0.704, 8.116, 16.398], [4.331, 4.13, 19.928], [1.625, 2.798, 19.38], [9.231, 9.493, 13.094], [1.406, 7.949, 18.594], [0.538, 2.996, 12.102], [9.724, 7.73, 19.888], [10.557, 4.55, 13.79], [3.086, 6.992, 13.601], [7.036, 9.615, 14.657]]}, "notes_on_the_results": {"known_limit": "Where our DFT code holds a lanthanide's 4f shell in the core, it uses pslibrary's PAW files with an added f projector. That projector was set by agreement with VASP, so a repeat in VASP isn't wholly independent. "}, "run_times": ["melt and quench of 2 cells with the learned potential PET-MAD, 64 runs (161 atoms): 2,515 to 6,656 s each on 4 vCPUs (AMD EPYC, Intel Xeon).", "r²SCAN relaxation in our DFT code, 128 runs (161 atoms): 128 to 1,848 s each on 16 vCPUs (AMD EPYC, Intel Xeon).", "HSE06 single point in our DFT code, 4 runs (161 atoms): 502 to 836 s each on 16 vCPUs (AMD EPYC, Intel Xeon)."]}